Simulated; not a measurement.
{"material": "amorphous Be₂Pr₂O₅ on GaN", "family": "amorphous insulators on GaN and silicon carbide", "design": {"channel": "GaN", "host": "Pr", "guest": "Be", "share": 0.5, "nitrogen": 0}, "what": "one cell of amorphous Be₂Pr₂O₅", "formula": "Be24Pr24O60", "method": "Quenched from the melt with the learned potential PET-MAD, which also gave the vibrations, and relaxed with its cell in r²SCAN (our DFT code). The gap with vibrations is from one snapshot, so its difference from the gap at rest is noisy. A gap is at Γ. It passes over one filled level for every 20 anions, and up to as many empty ones that are spread over fewer than ten atoms. The optical permittivity is from r²SCAN in VASP.", "check_against_measurements": {"summary": "Barriers for holes were compared with 18 photoemission values from three groups, mostly of simple oxides on GaN. A change of insulator within one group's values was 0.63 eV off, against 1.03 eV for predicting no change, but among the metal oxides alone it was hardly better than predicting no change. Barriers for electrons failed the same check (1.6 eV off, no better than no change), and oxynitrides, the interface's own dipole and the other properties are unchecked.", "properties": {"barrier for holes": {"bar": "missed, with an error in a change of 0.63 eV, where 0.5 was allowed and predicting no change gives 1.03", "least_change_taken_as_resolved": "0.65 eV"}}, "failed": {"barrier for electrons": "an error in a change of 1.63 eV, against a bar of 0.50 and 1.60 for predicting no change"}}, "known_limit": "Against 12 measured cases on GaN and SiC, ten of this method's conduction edges were within about 0.8 eV, as often high as low. MgO's was about 3 eV too low, and that of an oxide of Al and Ti 1.5 eV too high. So a change in the barrier for electrons between insulators was no better than predicting none. Where our DFT code holds a lanthanide's 4f shell in the core, it uses pslibrary's PAW files with an added f projector. That projector was set by agreement with VASP, so a repeat in VASP isn't wholly independent.", "caveats": ["The learned potential treated Pr as La. DFT has Pr with its 4f shell in the core, so the edges leave out any 4f levels.", "By our own rule, a cell is partly crystallised if its cations' strongest Bragg peak is over half a perfect crystal's. Glassy ones have 0.15 to 0.4 of it, and some lie between.", "The hybrid's gaps of these glasses can miss those of real films by about 2 eV either way. Silica's is 9.9 eV against a measured 8.9 (Afanas'ev and Stesmans, 2000), and MgO's barriers on GaN are 2.3 eV for holes and 0.1 for electrons, against a measured 1.2 and 2.8 (Supardan and colleagues, 2019)."], "quench_ps": 13.8, "partly_crystallised": false, "density_g_cm3": 5.323, "optical_permittivity_zz": 3.704, "gap_ev": {"r2scan": 4.409, "hse06": 5.409, "dielectric_dependent_pbe0": 6.331, "dielectric_dependent_pbe0_with_vibrations": 6.299}, "cations": {"Be": {"anions_around": 3.417, "median_bond_angstrom": 1.581}, "Pr": {"anions_around": 6.792, "median_bond_angstrom": 2.467}}, "largest_force_left_ev_angstrom": 0.041, "structure_from_learned_potential": {"lattice_angstrom": [[11.311, 0.0, 0.0], [0.0, 11.311, 0.0], [0.0, 0.0, 11.311]], "sites_fractional": [["Pr", 0.7105, 0.689, 0.9622], ["O", 0.0294, 0.6028, 0.397], ["O", 0.0089, 0.4072, 0.8635], ["Pr", 0.49, 0.5957, 0.4971], ["Be", 0.4417, 0.7843, 0.9503], ["Pr", 0.4552, 0.0624, 0.4916], ["O", 0.9646, 0.2345, 0.6923], ["Be", 0.9944, 0.5658, 0.5247], ["Be", 0.5604, 0.0176, 0.2091], ["O", 0.1543, 0.441, 0.324], ["Be", 0.1357, 0.3651, 0.8129], ["O", 0.243, 0.4405, 0.0907], ["Pr", 0.7765, 0.8481, 0.2262], ["Be", 0.2652, 0.8798, 0.8066], ["Be", 0.611, 0.3551, 0.4539], ["Be", 0.163, 0.4945, 0.1912], ["Pr", 0.7772, 0.1654, 0.2925], ["Pr", 0.412, 0.5409, 0.1739], ["Be", 0.9006, 0.3551, 0.4523], ["O", 0.9465, 0.6345, 0.9402], ["O", 0.2103, 0.2854, 0.8985], ["O", 0.9302, 0.7289, 0.1484], ["O", 0.5784, 0.4422, 0.1359], ["Pr", 0.1981, 0.7097, 0.0367], ["O", 0.7723, 0.2414, 0.0958], ["O", 0.9192, 0.1908, 0.9023], ["Be", 0.9284, 0.1176, 0.7773], ["O", 0.9792, 0.6632, 0.6204], ["O", 0.77, 0.8917, 0.5539], ["O", 0.3098, 0.1657, 0.609], ["O", 0.6474, 0.6974, 0.5813], ["O", 0.7997, 0.0582, 0.7319], ["O", 0.6602, 0.4549, 0.5328], ["O", 0.8389, 0.2347, 0.4886], ["Pr", 0.73, 0.521, 0.2637], ["O", 0.1568, 0.3896, 0.6781], ["Pr", 0.9675, 0.8064, 0.7977], ["O", 0.7865, 0.3638, 0.7929], ["O", 0.1601, 0.9272, 0.4451], ["Be", 0.2793, 0.3377, 0.0084], ["O", 0.9065, 0.397, 0.3214], ["Pr", 0.9763, 0.8251, 0.4473], ["O", 0.2571, 0.6205, 0.4774], ["Pr", 0.6826, 0.2349, 0.6579], ["Be", 0.5115, 0.7644, 0.1914], ["Pr", 0.5947, 0.862, 0.7039], ["O", 0.2194, 0.6365, 0.2392], ["Pr", 0.9546, 0.3319, 0.071], ["O", 0.4804, 0.8984, 0.2336], ["Be", 0.1737, 0.5812, 0.3695], ["O", 0.9277, 0.9744, 0.3074], ["O", 0.8116, 0.5146, 0.0795], ["Be", 0.041, 0.3339, 0.6158], ["O", 0.5275, 0.3486, 0.7726], ["O", 0.9521, 0.4363, 0.554], ["Pr", 0.3136, 0.8063, 0.3653], ["O", 0.3128, 0.1808, 0.3574], ["O", 0.5385, 0.2552, 0.5085], ["O", 0.6617, 0.3355, 0.3293], ["O", 0.5437, 0.0695, 0.6775], ["O", 0.436, 0.8493, 0.5341], ["O", 0.0749, 0.2329, 0.5021], ["Be", 0.73, 0.7699, 0.5041], ["O", 0.6875, 0.0135, 0.1516], ["O", 0.0287, 0.5173, 0.1562], ["O", 0.8393, 0.8749, 0.9975], ["Pr", 0.2342, 0.6324, 0.6915], ["O", 0.2751, 0.0147, 0.8289], ["Be", 0.9141, 0.3092, 0.8105], ["Be", 0.9514, 0.8189, 0.0489], ["Be", 0.0152, 0.4862, 0.3065], ["Pr", 0.3958, 0.1931, 0.7901], ["O", 0.5709, 0.1592, 0.9313], ["O", 0.4198, 0.5466, 0.6863], ["Be", 0.9315, 0.6, 0.0865], ["Pr", 0.153, 0.0352, 0.6348], ["O", 0.5802, 0.0976, 0.3244], ["Be", 0.379, 0.9739, 0.1706], ["O", 0.0697, 0.8593, 0.9918], ["Be", 0.4748, 0.1641, 0.025], ["O", 0.2489, 0.9523, 0.1897], ["O", 0.4533, 0.0795, 0.1256], ["O", 0.6139, 0.5486, 0.836], ["Be", 0.5143, 0.485, 0.762], ["Pr", 0.6459, 0.3692, 0.9591], ["O", 0.4171, 0.7308, 0.0766], ["Be", 0.9516, 0.1744, 0.5495], ["O", 0.561, 0.8266, 0.9043], ["O", 0.4023, 0.2792, 0.0272], ["Pr", 0.7509, 0.0631, 0.9655], ["O", 0.953, 0.0316, 0.5579], ["O", 0.7897, 0.7217, 0.3938], ["Pr", 0.1256, 0.0885, 0.3081], ["O", 0.0211, 0.0154, 0.7975], ["Pr", 0.2668, 0.3395, 0.4868], ["O", 0.4735, 0.6817, 0.3074], ["O", 0.4239, 0.4349, 0.3673], ["O", 0.1555, 0.5877, 0.8713], ["Be", 0.0306, 0.5413, 0.8883], ["Pr", 0.1229, 0.0668, 0.9686], ["Be", 0.8346, 0.9943, 0.614], ["O", 0.7765, 0.749, 0.7755], ["O", 0.6399, 0.7133, 0.1579], ["O", 0.0597, 0.1698, 0.1347], ["Pr", 0.7764, 0.5541, 0.6778], ["O", 0.1726, 0.8358, 0.713], ["O", 0.3274, 0.7814, 0.8736], ["Pr", 0.4746, 0.2674, 0.2563]]}, "structure_after_r2scan": {"lattice_angstrom": [[11.495, -0.118, -0.074], [-0.118, 10.949, -0.131], [-0.074, -0.131, 11.3]], "sites_fractional": [["Pr", 0.7178, 0.6985, 0.9605], ["O", 0.0341, 0.6054, 0.3993], ["O", 0.0141, 0.4092, 0.8658], ["Pr", 0.4884, 0.5915, 0.5001], ["Be", 0.4499, 0.7861, 0.9505], ["Pr", 0.4529, 0.0587, 0.4939], ["O", 0.9705, 0.2346, 0.6924], ["Be", 0.9932, 0.5695, 0.5241], ["Be", 0.5602, 0.0116, 0.2142], ["O", 0.1478, 0.4359, 0.3179], ["Be", 0.1332, 0.3664, 0.8068], ["O", 0.2327, 0.452, 0.0783], ["Pr", 0.785, 0.8541, 0.2232], ["Be", 0.27, 0.8815, 0.8063], ["Be", 0.615, 0.3529, 0.4579], ["Be", 0.1581, 0.4995, 0.1872], ["Pr", 0.7753, 0.1677, 0.2909], ["Pr", 0.4059, 0.5305, 0.1741], ["Be", 0.8943, 0.3555, 0.4517], ["O", 0.9321, 0.6332, 0.9407], ["O", 0.2111, 0.2869, 0.8859], ["O", 0.9366, 0.7364, 0.1511], ["O", 0.5708, 0.4326, 0.1369], ["Pr", 0.2093, 0.726, 0.0445], ["O", 0.7741, 0.24, 0.0921], ["O", 0.9216, 0.1872, 0.9016], ["Be", 0.9258, 0.113, 0.7741], ["O", 0.97, 0.6728, 0.6156], ["O", 0.7566, 0.9002, 0.54], ["O", 0.3101, 0.1672, 0.6098], ["O", 0.6522, 0.6934, 0.5746], ["O", 0.7954, 0.0607, 0.7292], ["O", 0.6624, 0.449, 0.5459], ["O", 0.8385, 0.2292, 0.49], ["Pr", 0.7232, 0.529, 0.261], ["O", 0.1549, 0.402, 0.6744], ["Pr", 0.9835, 0.797, 0.8009], ["O", 0.7919, 0.3628, 0.7953], ["O", 0.1607, 0.9201, 0.4442], ["Be", 0.2703, 0.3381, 0.0041], ["O", 0.9009, 0.3962, 0.3203], ["Pr", 0.9724, 0.8268, 0.4483], ["O", 0.2602, 0.6081, 0.481], ["Pr", 0.6798, 0.2367, 0.6579], ["Be", 0.5168, 0.7586, 0.1964], ["Pr", 0.6021, 0.8606, 0.7003], ["O", 0.2208, 0.6364, 0.2425], ["Pr", 0.9533, 0.3319, 0.0698], ["O", 0.4775, 0.893, 0.2449], ["Be", 0.1729, 0.5752, 0.3723], ["O", 0.9272, 0.9916, 0.3093], ["O", 0.8063, 0.5161, 0.0801], ["Be", 0.0409, 0.3364, 0.6128], ["O", 0.5354, 0.3485, 0.7764], ["O", 0.9512, 0.4373, 0.5538], ["Pr", 0.3144, 0.7972, 0.3668], ["O", 0.3126, 0.1686, 0.3587], ["O", 0.5338, 0.2556, 0.5054], ["O", 0.6607, 0.3403, 0.3332], ["O", 0.5421, 0.0697, 0.6808], ["O", 0.4386, 0.8359, 0.538], ["O", 0.075, 0.2253, 0.5], ["Be", 0.7267, 0.7698, 0.4936], ["O", 0.682, 0.0113, 0.152], ["O", 0.0242, 0.5205, 0.1563], ["O", 0.8449, 0.8851, 0.0066], ["Pr", 0.244, 0.6298, 0.6955], ["O", 0.2731, 0.0201, 0.8317], ["Be", 0.917, 0.3095, 0.81], ["Be", 0.9573, 0.828, 0.0522], ["Be", 0.0116, 0.4851, 0.3045], ["Pr", 0.3983, 0.1919, 0.7935], ["O", 0.5643, 0.1635, 0.9412], ["O", 0.4263, 0.5482, 0.6928], ["Be", 0.9277, 0.6029, 0.0882], ["Pr", 0.1525, 0.0341, 0.6324], ["O", 0.5835, 0.0922, 0.3316], ["Be", 0.3802, 0.9627, 0.1744], ["O", 0.0731, 0.8672, 0.9948], ["Be", 0.4657, 0.1608, 0.0301], ["O", 0.252, 0.9291, 0.1877], ["O", 0.4531, 0.072, 0.1303], ["O", 0.6251, 0.5548, 0.835], ["Be", 0.5239, 0.4878, 0.7634], ["Pr", 0.652, 0.3724, 0.9609], ["O", 0.4233, 0.726, 0.0757], ["Be", 0.9517, 0.1679, 0.5466], ["O", 0.5672, 0.8346, 0.9045], ["O", 0.383, 0.2699, 0.0345], ["Pr", 0.7434, 0.0629, 0.9639], ["O", 0.9522, 0.0212, 0.562], ["O", 0.7899, 0.7178, 0.3858], ["Pr", 0.1282, 0.0799, 0.2998], ["O", 0.0178, 0.0102, 0.7902], ["Pr", 0.2626, 0.3367, 0.4822], ["O", 0.4819, 0.6718, 0.3084], ["O", 0.4124, 0.4307, 0.3638], ["O", 0.1358, 0.6209, 0.866], ["Be", 0.0255, 0.5487, 0.8913], ["Pr", 0.1176, 0.077, 0.9576], ["Be", 0.8299, 0.9928, 0.6117], ["O", 0.783, 0.7623, 0.7728], ["O", 0.643, 0.7153, 0.1574], ["O", 0.0682, 0.1771, 0.1322], ["Pr", 0.7816, 0.5598, 0.6799], ["O", 0.1815, 0.8343, 0.7084], ["O", 0.3343, 0.7846, 0.8755], ["Pr", 0.4777, 0.2593, 0.2636]]}, "run_times": ["r²SCAN and HSE06 on the channel's crystal in our DFT code (4 atoms): 11 s on 16 vCPUs (Intel Xeon).", "melt, quench and vibrations of the glass with PET-MAD, 6 runs (108 atoms): 1,600 to 2,698 s each on 4 vCPUs (AMD EPYC).", "r²SCAN relaxation of the glass in our DFT code, 6 runs (108 atoms): 219 to 462 s each on 16 vCPUs (Intel Xeon).", "levels of the glass in our DFT code, once with HSE06 and twice with dielectric-dependent PBE0, 6 runs (108 atoms): 269 to 442 s each on 16 vCPUs (Intel Xeon).", "melt and quench of the insulator on the channel with PET-MAD, 10 runs (294 atoms): 1,311 to 3,150 s each on 16 vCPUs (AMD EPYC).", "r²SCAN relaxation of the stack in our DFT code, 10 runs (384 atoms): 523 to 1,218 s each on 16 vCPUs (Intel Xeon)."]}